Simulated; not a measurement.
{"formula": "K2MoCl6", "space_group": "C2/m", "property": "a calculation that gave no result", "of": {"calculation": "magnetocrystalline anisotropy", "settings": {"functional": "r2SCAN", "self-consistent": false}}, "method": {"name": "magnetocrystalline anisotropy, for the crystal as relaxed in r²SCAN+U+rVV10 (U = 2.7 eV on Mo)", "program": "dft"}, "notes": ["The remaining notes are on the crystal's structure and ground state.", "A real form can lie above another if it is made at high pressure or temperature. DFT can also misrank two forms, as r²SCAN puts rutile above anatase, and hcp Co above bcc.", "r²SCAN+U+rVV10 can choose the wrong magnetic order, or give one to a crystal that really has none.", "With a U, an order of the d orbitals can distort a crystal far more than it really does."], "caution": "The crystal's structure or ground state is in some doubt; see the notes after the results.", "structure": {"cell": {"a": 11.759, "b": 6.939, "c": 7.168, "beta": 126.97}, "sites": [["K", "4i", 0.2475, 0, 0.7406], ["Mo", "2a", 0, 0, 0], ["Cl", "4i", 0.2496, 0, 0.2985], ["Cl", "8j", 0.0284, 0.2428, 0.7917]], "relaxed_in": "r²SCAN+U+rVV10 (U = 2.7 eV on Mo)", "starting_structure": "a measured one from the Crystallography Open Database"}, "ground_state": {"method": "r²SCAN+U+rVV10", "program": "dft", "energy_above_hull_meV_per_atom": 8, "magnetic_order": "antiferromagnetic"}, "notes_on_the_results": {"notes": ["The anisotropy is not settled, since second variation couldn't be solved, and self-consistent runs alone aren't made for an order of so low a symmetry. The finest k-mesh has 32 points, with a smearing of 0.05 eV.", "The remaining notes are on the crystal's structure and ground state.", "The crystal's relaxation began in space group Fm-3m with 9 atoms in the primitive cell, and didn't keep that symmetry.", "The crystal lies 8 meV per atom above another structure of this formula, one from our own calculations in space group I4/m.", "The gap in r²SCAN+U+rVV10 may be too narrow, but a U on Mo or W can also open a gap in a crystal that is really a metal."]}, "run_times": {"this_calculation": ["r²SCAN single point with force-theorem magnetic anisotropy, stopped by an error (18 atoms, 24 k-points, spin-polarised): 50 s on 16 vCPUs (AMD EPYC).", "r²SCAN single point, 2 runs (18 atoms, spin-polarised): 28 s (24 k-points) and 34 s (32 k-points) on 16 vCPUs (AMD EPYC).", "pymatgen, Ewald sums of magnetic dipoles: 2 s on 4 vCPUs (AMD EPYC).", "Together these used 30 vCPU-minutes."]}}